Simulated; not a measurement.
{"formula": "Sr3WO6", "space_group": "P2_1/c", "property": "electric field gradients and quadrupole couplings", "method": {"name": "r²SCAN", "program": "dft", "known_error": "In our tests on 74 crystals, 83 quadrupole couplings of various elements lay typically 10% from the measured ones, and within 25% four times in five, though small ones can be far off."}, "notes": ["The gradients are for atoms at rest. Vzz is the tensor's principal value of largest size. A coupling is the size of eQVzz/h, for the isotope's tabulated quadrupole moment Q (Stone, IAEA, INDC(NDS)-0833, 2021). A site's number counts its element's sites in the structure's order.", "Spin–orbit coupling is left out, which can move the gradients at and beside W. In our tests it moved some heavy elements' by next to nothing, and Bi's in Bi₂Se₃ by over half.", "We haven't compared a gradient at W with measurement, so the known error doesn't cover it.", "The remaining notes are on the crystal's structure and ground state.", "In a wide-gap oxide of Ti, V, Nb, Ta, Mo or W, the gap in r²SCAN is typically 0 to 15% below the measured edge of absorption, by our tests."], "structure": {"cell": {"a": 5.821, "b": 6.07, "c": 10.18, "beta": 124.89}, "sites": [["Sr", "2a", 0, 0, 0], ["Sr", "4e", 0.2314, 0.0519, 0.7454], ["W", "2d", 0.5, 0, 0.5], ["O", "4e", 0.1858, 0.1731, 0.4552], ["O", "4e", 0.2697, 0.7371, 0.4355], ["O", "4e", 0.385, 0.0467, 0.2828]], "relaxed_in": "r²SCAN", "starting_structure": "a calculated one from the Materials Project"}, "values": {"sites": {"Sr1": {"Vzz_1e21_V_per_m2": -3.14, "asymmetry": 0.7, "isotope": "87Sr", "quadrupole_coupling_size_MHz": 23.2, "highest_NQR_line_MHz": 3.71}, "Sr2": {"Vzz_1e21_V_per_m2": -5.39, "asymmetry": 0.5, "isotope": "87Sr", "quadrupole_coupling_size_MHz": 39.7, "highest_NQR_line_MHz": 6.49}, "W": {"Vzz_1e21_V_per_m2": 4.74, "asymmetry": 0.75}, "O1": {"Vzz_1e21_V_per_m2": -1.08, "asymmetry": 0.73, "Vzz_axis": "at 76° to its shortest bond (to W)", "isotope": "17O", "quadrupole_coupling_size_MHz": 0.669, "highest_NQR_line_MHz": 0.185}, "O2": {"Vzz_1e21_V_per_m2": -1.55, "asymmetry": 0.23, "Vzz_axis": "at 86° to its shortest bond (to W)", "isotope": "17O", "quadrupole_coupling_size_MHz": 0.96, "highest_NQR_line_MHz": 0.285}, "O3": {"Vzz_1e21_V_per_m2": 0.92, "asymmetry": 0.6, "Vzz_axis": "at 13° to its shortest bond (to W)", "isotope": "17O", "quadrupole_coupling_size_MHz": 0.569, "highest_NQR_line_MHz": 0.161}}}, "ground_state": {"method": "r²SCAN", "program": "dft", "energy_above_hull_meV_per_atom": 6, "magnetic_order": "none"}, "notes_on_the_results": {"notes": ["By Löwdin's projections, O1's p orbital along the axis of Vzz holds 1.66 electrons, and the two across it 1.64 each on average; O2's p orbital along the axis of Vzz holds 1.68 electrons, and the two across it 1.64 each on average; O3's p orbital along the axis of Vzz holds 1.63 electrons, and the two across it 1.66 each on average. These counts move charge from anions to cations, so they compare only between sites with like neighbours, and to about 0.03 electron. In our tests an imbalance of under 0.2 electron followed the gradient poorly.", "The remaining notes are on the crystal's structure and ground state.", "The crystal lies 6 meV per atom above another structure of this formula, one from the Materials Project in space group P1."]}, "run_times": {"this_property": ["r²SCAN single point with electric field gradients (20 atoms, 140 k-points): 10 s on 16 vCPUs (AMD EPYC).", "r²SCAN single point (20 atoms, 140 k-points): 15 s on 16 vCPUs (Intel Xeon).", "Together these used 6.7 vCPU-minutes."]}}